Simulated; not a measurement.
{"material": "P-1 HfZrO₄(001) on Im-3m Fe(110)", "what": "A dielectric film's permittivity, and the inverse capacitance of its ideal interface, calculated in r²SCAN+rVV10", "check_against_measurements": "The interface capacitance from this method failed its check against measurements, so it is only an ideal, abrupt interface's and shouldn't be taken for a real device's. On six measured capacitors it did worse than guessing, being about 60 m²/F too low for two of amorphous Al₂O₃, for which sapphire stood in, and from 7 too low to 9 too high for the others. The permittivities were far better than guessing, but also missed the bars that were set beforehand: the static one through a few crystals with soft modes, and the electronic one narrowly.", "cell": {"method": "Both lattices are from r²SCAN+rVV10 in VASP, and the electrode is strained to fit the film. This is the pair's smallest fit, whose faces needn't be those that would grow. The learned potential PET-MAD, with D3's dispersion, relaxed 32 placings and chose the endings and how the two lie. The potential has no spin, so it held the electrode rigid, with stand-ins for any Fe or Co. r²SCAN+rVV10 in our DFT code then relaxed the stack to 0.01 eV/Å, within any symmetry that it nearly had, and with the electrode's last 3 Å held where that potential left it. In DFT the electrode started as a ferromagnet. It wasn't searched for unstable modes, and nothing tests whether the two would react.", "film": {"bulk_lattice_lengths_A": [5.118, 5.194, 5.295], "atoms": 120, "thickness_between_outer_atoms_A": 25.8, "plane_at_the_interface_before_relaxing": "2 O"}, "electrode": {"bulk_lattice_lengths_A": [2.855, 2.855, 2.855], "atoms": 45, "thickness_between_outer_atoms_A": 8.1, "plane_at_the_interface_before_relaxing": "9 Fe", "strain_in_the_plane": "+4.2% and −1.7%"}, "shortest_distance_across": "1.97 Å, from the electrode's Fe to the film's O"}, "warnings": ["The film is one ordered cell that stands in for an alloy, and its face is named on that cell's axes."], "definitions": "The permittivity is along the film's normal. For a film of thickness t, 1/C per area is t/(ε ε₀) plus this one interface's inverse capacitance, and a capacitor's other interface adds its own. t counts from where the film would begin if all its atoms had the density of its middle, and each Å by which that plane is moved into the film adds 11.29/ε m²/F. A negative value only means that the film acts thinner than t. The added oxide thickness is the same quantity in Å of SiO₂. The electrode's imperfect screening is included. A small part of that, the Fermi level's rise within its bands, was worked out from its levels outside the program. Here t counts from 1.12 Å above the electrode's highest atom. Our DFT code's own output counts t from the input's dielectric_boundary, midway between the two sides, and lacks that small part, so it prints another value.", "with_relaxed_ions": {"method": "r²SCAN+rVV10, with electrons drawn in by a charged sheet over the film. The ions relax in its field, at 0 K, with the film free along its normal and in shear but clamped in its plane. Constant forces cancel those that the first relaxation left.", "program": "our DFT code", "no_value": "It ran out of memory."}, "with_frozen_ions": {"method": "r²SCAN+rVV10, on 4×4 k-points with 0.15 eV of Gaussian smearing. A charged sheet over the film draws in 3×10¹² electrons per cm², and the values come from a straight line through the potential's change in the film. The ions are frozen.", "program": "Our DFT code (PAW, 500 eV)", "known_error": "The permittivity was 5% too high on average, against 36 measured crystals. This inverse capacitance wasn't compared with measurements. A k-mesh twice as fine moved it by up to 0.3 m²/F on ten electrodes. VASP repeated it within 0.5 on five of the six stacks that had a value in both codes.", "moment_of_the_cell_bohr_magnetons": 122.0, "errors_from_the_lines_bend_and_any_leak_alone": {"permittivity": 0.006, "inverse_capacitance_m2_per_F": 0.05}, "electronic_permittivity": 4.52, "inverse_interface_capacitance_m2_per_F": -1.0, "added_oxide_thickness_A": -0.4}, "bulk_crystal": {"method": "The dielectric response of the film's bulk crystal in r²SCAN+rVV10, along the film's normal, at 0 K and in a fixed cell", "program": "our DFT code", "known_error": "Against measurements, the electronic value was 5% too high on average (41 crystals). The static one was a median of 5% off (43), but up to 60% too high where a mode is soft, and over three times too high in rutile.", "pressure_at_this_lattice_GPa": -0.1, "static_permittivity": 15.5, "electronic_permittivity": 4.53}, "structure": {"about": "As relaxed above. The first 120 atoms are the film's.", "cell_in_the_plane_A": [[-5.106, 5.194], [-5.131, -5.194]], "symbols": "O O Zr Hf O O O O Hf Zr O O O O Zr Hf O O O O Hf Zr O O O O Zr Hf O O O O Hf Zr O O O O Zr Hf O O O O Hf Zr O O O O Zr Hf O O O O Hf Zr O O O O Zr Hf O O O O Hf Zr O O O O Zr Hf O O O O Hf Zr O O O O Zr Hf O O O O Hf Zr O O O O Zr Hf O O O O Hf Zr O O O O Zr Hf O O O O Hf Zr O O Fe Fe Fe Fe Fe Fe Fe Fe Fe Fe Fe Fe Fe Fe Fe Fe Fe Fe Fe Fe Fe Fe Fe Fe Fe Fe Fe Fe Fe Fe Fe Fe Fe Fe Fe Fe Fe Fe Fe Fe Fe Fe Fe Fe Fe", "positions_A": "-6.49 -1.44 41.22; -4.19 1.11 40.87; -7.73 -0.15 40.33; -5.36 -2.68 40.05; -3.83 3.73 39.56; -1.81 1.40 39.16; -6.57 -1.15 38.65; -4.59 1.76 38.13; -2.91 2.90 37.74; -0.67 0.31 37.36; -9.25 -0.86 36.98; -2.25 1.40 36.41; -6.92 -1.28 36.07; -5.06 -4.21 35.45; -8.47 -0.15 35.12; -6.24 -2.74 34.70; -4.54 3.56 34.38; -2.68 1.35 33.74; -7.33 -1.20 33.47; -5.49 -3.40 32.80; -3.76 2.88 32.50; -1.54 0.29 32.08; -4.93 4.38 31.79; -3.12 1.41 31.10; -7.75 -1.28 30.86; -0.81 0.94 30.17; -9.32 -0.15 29.88; -7.11 -2.74 29.46; -5.39 -1.67 29.17; -3.54 1.34 28.48; -8.18 -1.21 28.25; -6.35 -3.40 27.56; -4.62 2.88 27.27; -2.41 0.29 26.85; -5.80 -0.81 26.56; -3.98 1.41 25.87; -8.61 -1.28 25.63; -1.66 0.95 24.95; -5.07 -0.16 24.65; -2.84 2.44 24.23; -6.26 -1.65 23.92; -4.40 1.33 23.26; -3.92 3.98 22.99; -2.05 1.74 22.36; -5.50 -2.32 22.02; -3.26 0.28 21.61; -6.70 -0.86 21.27; -4.81 1.41 20.68; -4.36 3.93 20.34; -2.46 1.02 19.77; -5.95 -0.16 19.38; -3.69 2.43 19.01; -7.18 -1.57 18.58; -5.24 -3.89 18.03; -4.78 3.91 17.66; -2.81 1.61 17.17; -6.40 -2.38 16.71; -3.91 0.11 16.44; -7.54 -0.92 15.92; -5.53 -3.73 15.38; -1.37 -1.44 41.22; -4.21 -4.08 40.87; -2.61 -0.15 40.33; -5.34 2.51 40.05; -3.84 -1.47 39.56; -6.93 1.40 39.16; -1.45 -1.15 38.65; -4.61 -3.44 38.13; -2.93 -2.30 37.74; -5.78 0.31 37.36; -4.14 -0.86 36.98; -7.37 1.40 36.41; -1.80 -1.28 36.07; -5.05 0.98 35.45; -3.35 -0.15 35.12; -6.23 2.46 34.70; -4.55 -1.63 34.38; -7.80 1.35 33.74; -2.21 -1.20 33.47; -5.47 1.79 32.80; -3.77 -2.31 32.50; -6.66 0.29 32.08; -4.95 -0.81 31.79; -8.24 1.41 31.10; -2.63 -1.28 30.86; -5.93 0.94 30.17; -4.20 -0.15 29.88; -7.10 2.45 29.46; -5.38 3.53 29.17; -8.66 1.34 28.48; -3.07 -1.21 28.25; -6.34 1.80 27.56; -4.63 -2.32 27.27; -7.52 0.29 26.85; -5.79 4.38 26.56; -4.00 -3.78 25.86; -3.49 -1.28 25.62; -6.78 0.96 24.95; -5.06 5.04 24.65; -2.86 -2.75 24.22; -6.26 3.55 23.91; -4.42 -3.86 23.24; -3.94 -1.22 22.99; -7.18 1.75 22.36; -5.49 2.87 22.03; -8.39 0.30 21.60; -1.59 -0.90 21.23; -4.84 -3.78 20.63; -4.37 -1.27 20.33; -7.59 1.04 19.75; -0.83 -0.17 19.36; -3.71 -2.75 18.96; -2.12 -1.49 18.47; -5.20 1.32 18.13; -4.82 -1.31 17.63; -7.96 1.70 17.13; -6.27 2.74 16.72; -9.15 0.26 16.41; -2.26 -1.07 15.60; -5.52 1.15 15.68; -6.47 0.14 6.00; -7.89 0.43 7.99; -6.47 0.13 10.00; -7.87 0.40 12.00; -6.44 0.08 14.15; -8.18 -1.59 6.00; -4.47 3.89 7.99; -8.18 -1.59 10.00; -4.48 3.88 12.01; -8.25 -1.53 14.10; -9.31 0.72 6.00; -5.63 -4.19 7.99; -9.30 0.71 9.98; -5.65 -4.19 11.92; -9.39 0.73 13.82; -5.34 -2.17 6.00; -6.76 -1.88 7.99; -5.35 -2.17 9.99; -6.77 -1.87 12.02; -5.24 -2.15 13.94; -4.76 1.87 6.00; -6.18 2.16 7.99; -4.76 1.86 10.00; -6.17 2.14 12.00; -4.70 1.82 14.01; -5.89 4.18 6.00; -2.20 -0.72 7.99; -5.88 4.17 9.98; -2.18 -0.74 11.96; -5.88 4.11 14.04; -1.92 1.30 6.00; -3.34 1.59 7.99; -1.94 1.29 9.98; -3.34 1.58 11.98; -1.93 1.36 13.94; -7.60 2.45 6.00; -3.92 -2.45 7.99; -7.58 2.44 9.98; -3.91 -2.47 11.95; -7.67 2.43 13.91; -3.63 -0.43 6.00; -5.05 -0.15 7.99; -3.64 -0.44 9.98; -5.06 -0.15 12.01; -3.53 -0.48 13.89"}, "run_times": ["structure search with the learned potential PET-MAD and D3 (165 atoms): 298 s on 16 vCPUs (AMD EPYC).", "r²SCAN+rVV10 relaxation of the stack in our DFT code (165 atoms): 3,587 s on 32 vCPUs (AMD EPYC).", "r²SCAN+rVV10 gating of the stack in our DFT code, with no result, 2 runs: 977 to 5,216 s each on 60 vCPUs (Intel Xeon).", "r²SCAN+rVV10 gating of the stack with frozen ions in our DFT code (165 atoms): 2,207 s on 60 vCPUs (Intel Xeon).", "r²SCAN+rVV10 dielectric response of the bulk crystal in our DFT code (12 atoms): 99 s on 16 vCPUs (AMD EPYC)."]}